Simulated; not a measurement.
{"formula": "CsRbSnF4", "space_group": "I4mm", "property": "effective masses", "method": {"name": "r²SCAN+rVV10 without spin–orbit coupling or phonons, as the bare bands' conductivity masses, averaged over each edge's carriers at 300 K", "program": "The DFT code and BoltzTraP2 26.3.1", "known_error": "In our tests against HSE06 with spin–orbit coupling, r²SCAN's mean masses were 8% off for the electrons of 12 semiconductors and 13% off for the holes of nine, which were mostly too light."}, "notes": ["A carrier's mass is the harmonic mean over directions.", "The distance to the next band is the least at one k-point, among the states within 0.1 eV of the edge.", "Values are capped at 50 mₑ. A heavier mass is only rough, and the interpolation's noise can make it far too light.", "Coordinates of k are in the reciprocal axes of the conventional cell.", "The remaining notes are on the crystal's structure and ground state.", "The gap of a halide in r²SCAN+rVV10 is typically 25 to 35% too narrow, by our tests."], "values": {"electron_mass_mₑ": 0.6, "electron_masses_by_direction_mₑ": {"in the ab plane": 0.64, "along c": 0.54}, "electron_density_of_states_mass_mₑ": 0.61, "effective_density_of_conduction_states_at_300_K_per_cm3": 1.2e+19, "conduction_bottom_at": "zone-boundary point k = (0, 0, 1)", "distance_to_the_next_conduction_band_eV": 1.29, "hole_mass_mₑ": 2.0, "hole_masses_by_direction_mₑ": {"in the ab plane": 1.4, "along c": "over 50"}, "hole_density_of_states_mass_mₑ": 3.5, "effective_density_of_valence_states_at_300_K_per_cm3": 1.7e+20, "valence_top_at": "zone-boundary point k = (0.5, 0.5, 0)", "distance_to_the_next_valence_band_eV": 1.69}, "structure": {"cell": {"a": 4.298, "c": 17.26}, "sites": [["Cs", "2a", 0, 0, 0], ["Rb", "2a", 0, 0, 0.3237], ["Sn", "2a", 0, 0, 0.6862], ["F", "2a", 0, 0, 0.4758], ["F", "2a", 0, 0, 0.8081], ["F", "4b", 0, 0.5, 0.2179]], "relaxed_in": "r²SCAN+rVV10", "starting_structure": "a calculated one from the Alexandria database"}, "ground_state": {"method": "r²SCAN+rVV10", "program": "dft", "energy_above_hull_meV_per_atom": 69, "magnetic_order": "none"}, "notes_on_the_results": {"notes": ["Holes, whose edge lies at the zone-boundary point k = (0.5, 0.5, 0): 1.36 mₑ in the ab plane and 6100 along c, with a harmonic mean of 2.04. Their density-of-states mass, with all bands and valleys, is 3.52 mₑ. At the edge's own wavevector, the next band lies 1.78 eV lower. Among the states within 0.1 eV of the edge, that vertical distance falls to about 1.69 eV."]}, "run_times": {"this_property": ["r²SCAN+rVV10 single point with band energies, 2 runs (7 atoms, 64 k-points): 7 s (bands at 1 k-point) and 10 s (bands at 48 k-points) on 4 vCPUs (Intel Xeon).", "r²SCAN+rVV10 single point with band energies, 4 runs (7 atoms, 64 k-points): from 7 s to 29 s (both of those: bands at 320 k-points) on 16 vCPUs (Intel Xeon), summing to 56 s.", "BoltzTraP2, band interpolation and Boltzmann transport (7 atoms, 3 bands, 462 irreducible k-points): 4 s on 4 vCPUs (AMD EPYC).", "Together these used 16 vCPU-minutes."]}}